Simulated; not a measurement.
{"property": "capture of carriers at a defect's level", "host": "rutile GeO₂", "formula": "GeO2", "space_group": "P4_2/mnm", "defect": "Mo on a site of Ge", "symbol": "Mo_Ge", "level": "(0/-1)", "series": ["Capture at the levels of Mo_Ge in rutile GeO₂", "Capture at the (0/-1) level of Mo_Ge in rutile GeO₂, alone and with a neighbouring defect", "Capture at the (0/-1) level of defects on a site of Ge in rutile GeO₂", "Capture at the (0/-1) level of Mo on a cation's site, in several hosts"], "method": "Every value is calculated by DFT, and not measured, in our plane-wave PAW DFT code. Each is under its method's name: the screened hybrid HSE06; DD-r²SCAN, which is r²SCAN with a share of 1/ε∞ = 0.249 of unscreened exact exchange; the middle-range hybrid HISS; or plain r²SCAN, whose gap is too narrow. The cell has 144 sites, on r²SCAN's lattice, with one mean-value k-point and smooth cutoffs centred on 510 eV (HSE06 and HISS) and 540 eV (DD-r²SCAN and r²SCAN). Each charge's start came from a search of many sites, shapes and spins in r²SCAN and HSE06. HSE06 relaxed those starts. To find two states that a downhill path joins, one charge's structure is then given the other charge and relaxed. Each method relaxed both states at those spins, and followed each along the line through the minima, with closed shells kept unpolarised. Lower electronic states were searched for at both minima's structures, and not at the other points. The points take a looser SCF tolerance than the default, which moved a test's energy by under 0.2 meV. Where the carrier leaves its orbital on the defect, the difference of the two curves is extended as a straight line. Levels have Kumagai and Oba's correction (Phys. Rev. B 89, 195205), and count from that method's own band edges. The ions beyond the cell are added, as a second vibration that a point charge displaces, to the relaxation energies, Huang–Rhys factors, light, barriers and cross-sections. Cross-sections follow Alkauskas, Yan and Van de Walle (Phys. Rev. B 90, 075202), on each method's anharmonic curves. All take HSE06's electron–phonon coupling with the bands within 26 meV of the edge, uncorrected for the cell's charge, and a point charge's Sommerfeld factor at HSE06's harmonic mean mass. That analysis is by our own code. There is no spin–orbit coupling, dispersion term, vibrational entropy or narrowing of the gap by vibrations.", "lab_check": {"result": "This kind missed most of the marks that were set before it was compared with measurements. Only its levels passed. The figures are HSE06's, mostly for Si, Ge and GaN, and no gate oxide or silicon nitride was checked.", "levels": "Passed in HSE06 and DD-r²SCAN, and missed in the other two. 55 of 57 were found, and missed by 0.13 eV on average (10% of the gap), and by up to 0.67. DD-r²SCAN's missed by 0.13, HISS's by 0.18 and r²SCAN's by 0.28. Differences within a host missed by 0.14 eV, which is 90% of their mean size, though those over 0.2 eV had the right sign in 93% of pairs. The only three in oxides (Ga₂O₃ and ZnO) were all about 0.4 eV too shallow (34 to 71% of their depth). HSE06's gaps of GaN and AlN are 8% too narrow, and the other hybrids' 5 to 16% too wide. Oxides' gaps may be further off.", "relaxation_energies": "Missed. 20 were too large by 0.17 eV on average (53% of the measured mean), as an offset and not a factor, and the other hybrids' were larger still. In GaN about 0.07 eV of that comes from how the measured ones are defined. Changes within a host were good to 28%, and those over 0.1 eV had the right sign in 96% of pairs. Ten phonon energies were 37% too low, largely as they leave out the ions beyond the cell.", "light": "Missed. All 16 energies were too low, by 0.45 eV on average (17%; DD-r²SCAN's missed by 12% and HISS's by 11%) and by up to 1.3 in ZnO, though changes over 0.2 eV within a host all had the right sign. Ten widths in GaN were within 11% on average, but their order was unreliable.", "cross_sections": "Missed badly. 30 of 44 got a value. The 16 that release under three times their relaxation energy were off by a median factor of 10, and by up to 10⁵. The other 14 were off by a median factor of about 6,000, and by up to 10¹⁰ or more, nearly all too low, as were all 7 at attractive centres.", "barriers": "Missed. The cross-sections' own had a value for only 11, which missed by 0.02 eV on average, or as much as their size. Of the 16 classical barriers on the curves, 8 were under 0.1 eV, and the rest were 0.12 to 2.3 eV. So a high barrier or a small cross-section here doesn't show that the real capture is slow."}, "known_error": "A random sample, of 69 levels of 25 defects, was repeated in HSE06 in a cell about twice as large, at one k-point. In gaps over 2 eV the levels moved by 0.3% of the gap on average, the relaxation energies by 1.5% of their mean and the barriers by 5% of theirs. In narrower gaps those were 1.3%, 7% and 27%, the last mostly in a few cases. Cross-sections typically moved under twofold, but at worst by over 10⁵ (in Ge). By the later, fuller set of those repeats, about one in nine distances between the minima, and one in seven Huang–Rhys factors, moved by 10% or more. Searching 26 crossings in all coordinates changed their barriers by about 20% of their mean, and lowered 5 by over 0.1 eV. In a small cell, VASP's HSE06 repeated 172 sums of the two relaxation energies to 0.3% of their mean in the wider gaps, and to 0.5% in the narrower. In one more it ended in another electronic state, and was 55% higher. A barrier that rests on an extended curve is rough. Searching 47 defects again, with three times the random moves, found a state that was over 0.1 eV lower at 5 of their 154 stable charges (3%), all in oxides.", "definitions": "Q is the mass-weighted distance along the straight line from the higher charge's minimum (x = 0) to the lower's (x = 1). A charge's relaxation energy is its energy at the other's structure above its own minimum. Its phonon energy is from the cell's curvature along Q about that minimum, and its Huang–Rhys factor counts the phonons in its relaxation. A barrier on the curves is the least classical energy at which the two states meet, with the carrier at its band's edge. Tunnelling or a crossing off the line can make a real activation energy far lower, and a repulsive centre's field adds to it. Marcus's is (released − λ)²/4λ, for the mean relaxation energy λ, where the two are within twofold. A capture is inverted if it releases more than the final charge's relaxation energy. Light's energies are vertical ones, between the level and that band's edge. They're given where they lie in the gap and both charges keep the carrier on the defect, and don't show that it glows. A width is at half height, for a Gaussian. It takes one vibration along the line for all those in the cell, and so is narrower than they would give wherever soft and stiff ones both take part. A cross-section is for direct capture by many phonons alone, into one final structure, and is the coefficient over √(3kT/m), with the density-of-states mass. It leaves out capture through excited or hydrogen-like states, other vibrations, Auger capture and light, so a real one can be far larger. The carrier is taken to be in its band, though many oxides trap holes by themselves. A host's atom between the sites, with an empty site beside it, has sometimes just swung aside by about 1 Å, with its bonds whole. A small v is a vacancy.", "notes_with_values_in_HSE06_unless_they_name_another_method": ["Some of these results are doubtful; see the notes after them."], "band_gap_eV": {"HSE06": 3.77, "DD-r²SCAN": 5.0, "HISS": 5.04, "r²SCAN": 2.5}, "level_above_valence_band_eV": {"HSE06": 3.7, "DD-r²SCAN": 4.1, "HISS": 4.13, "r²SCAN": 2.95}, "distance_between_the_minima_u½Å": {"HSE06": 0.86, "DD-r²SCAN": 0.88, "HISS": 0.89, "r²SCAN": 0.82}, "longest_move_of_an_atom_Å": {"HSE06": 0.07, "DD-r²SCAN": 0.07, "HISS": 0.07, "r²SCAN": 0.07}, "part_of_each_relaxation_energy_from_ions_beyond_the_cell_eV": 0.32, "states": [{"charge": 0, "net_spin_μB": 2, "structure_in_HSE06": "One Mo lies on a 6-fold site of Ge, with 6 O at 1.97 to 1.99 Å.", "relaxation_energy_eV": {"HSE06": 0.87, "DD-r²SCAN": 0.91, "HISS": 0.94, "r²SCAN": 0.81}, "phonon_energy_meV": {"HSE06": 80, "DD-r²SCAN": 81, "HISS": 82, "r²SCAN": 78}, "Huang_Rhys_factor": {"HSE06": 10.0, "DD-r²SCAN": 11.0, "HISS": 11.0, "r²SCAN": 9.8}}, {"charge": -1, "net_spin_μB": 3, "structure_in_HSE06": "One Mo lies on a 6-fold site of Ge, with 6 O at 2.04 Å.", "relaxation_is_a_rough_one_from_an_extended_curve_in": "r²SCAN", "relaxation_energy_eV": {"HSE06": 0.87, "DD-r²SCAN": 0.92, "HISS": 0.95, "r²SCAN": 0.64}, "phonon_energy_meV": {"HSE06": 79, "DD-r²SCAN": 80, "HISS": 81, "r²SCAN": 77}, "Huang_Rhys_factor": {"HSE06": 10.0, "DD-r²SCAN": 11.0, "HISS": 11.0, "r²SCAN": 7.7}}], "electron_capture": {"reaction": "Mo_Ge(0) + e⁻ → Mo_Ge(-1)", "centre": "neutral", "energy_released_eV": {"HSE06": 0.07, "DD-r²SCAN": 0.9, "HISS": 0.9, "r²SCAN": -0.44}, "barrier_on_the_curves_eV": {"DD-r²SCAN": 0.0, "HISS": 0.0}, "Marcus's_barrier_eV": {"HSE06": 0.18, "DD-r²SCAN": 0.0, "HISS": 0.0, "r²SCAN": 0.47}, "absorbed_light_that_frees_the_carrier_eV": {"HSE06": 0.94, "DD-r²SCAN": 1.81, "HISS": 1.84, "r²SCAN": 0.37}, "doubts_on_the_cross_section": "The coupling along the line is very weak, as it is where symmetry forbids it, so other vibrations, or a band just past the edge, may carry the capture.", "direct_multiphonon_cross_section_at_300_K_cm²": {"HSE06": "under 1e-24", "DD-r²SCAN": 1.1e-22, "HISS": 1.1e-22, "r²SCAN": "under 1e-24"}, "in_HSE06": {"coupling_eV_per_u½Å": 0.0, "coupling_taken_at": "Mo_Ge(-1)", "Sommerfeld_factor_at_300_K": 1.0}}, "hole_capture": {"reaction": "Mo_Ge(-1) + h⁺ → Mo_Ge(0)", "centre": "attractive", "energy_released_eV": {"HSE06": 3.7, "DD-r²SCAN": 4.1, "HISS": 4.13, "r²SCAN": 2.95}, "barrier_on_the_curves_eV": {"DD-r²SCAN": "over 2.5", "HISS": "over 2.5"}, "Marcus's_barrier_eV": {"HSE06": 2.31, "DD-r²SCAN": "over 2.5", "HISS": "over 2.5", "r²SCAN": 1.7}, "emitted_light_eV": {"HSE06": 2.83, "DD-r²SCAN": 3.19, "HISS": 3.19, "r²SCAN": 2.14}, "its_width_at_0_K_eV": {"HSE06": 0.63, "DD-r²SCAN": 0.65, "HISS": 0.66, "r²SCAN": 0.61}, "doubts_on_the_cross_section": "In HSE06 the capture releases over three times its relaxation energy, where one vibration gives far too little, and other routes usually take over. An attractive centre often captures much faster through its hydrogen-like states.", "direct_multiphonon_cross_section_at_300_K_cm²": {"HSE06": "under 1e-24", "DD-r²SCAN": "under 1e-24", "HISS": "under 1e-24", "r²SCAN": 4.4e-23}, "in_HSE06": {"coupling_eV_per_u½Å": 0.017, "coupling_taken_at": "Mo_Ge(0)", "Sommerfeld_factor_at_300_K": 14.0}}, "agreement_between_methods": {"the_level_lies": {"in the gap's upper half": "HSE06, DD-r²SCAN and HISS", "outside the gap": "r²SCAN"}, "the_lower_barrier_on_the_curves_is": {"the electron's": "HSE06, DD-r²SCAN, HISS and r²SCAN"}, "the_electron's_capture_is": {"not inverted": "HSE06, DD-r²SCAN, HISS and r²SCAN"}, "the_hole's_capture_is": {"inverted": "HSE06, DD-r²SCAN, HISS and r²SCAN"}, "range_of_λ_among_the_hybrids_as_percent_of_its_mean": 8}, "atoms_in_HSE06": {"orbital_that_takes_the_carrier": "By Löwdin's projections at x = 0.5 and one k-point, which can make like atoms differ, it has 76% on Mo1 (mostly d), 6% on O1 (mostly p) and 6% on O2 (mostly p), and 0% on the half of the atoms that is furthest from the defect.", "bonds_and_near_distances_that_change_most_Å_from_0_to_-1": ["O1–Mo1 1.967 → 2.037", "O2–Mo1 1.967 → 2.037", "Ge2–O1 1.872 → 1.821", "O1–Ge1 1.872 → 1.821", "Ge4–O2 1.872 → 1.821", "O2–Ge3 1.872 → 1.821"], "columns": "atom | place at x = 0, in Å from the defect's middle | move to x = 1, in Å | moments at x = 0 and 1, in μB | Bader charges likewise", "nearest_atoms": ["Mo1 | 0.00 0.00 0.00 | 0.00 0.00 0.00 | 1.57 2.38 | 2.44 2.02", "O1 | -1.39 -1.39 0.00 | -0.05 -0.05 0.00 | 0.01 0.06 | -1.27 -1.30", "O2 | 1.39 1.39 0.00 | 0.05 0.05 0.00 | 0.01 0.06 | -1.27 -1.30", "O3 | -0.89 0.89 -1.54 | -0.01 0.01 -0.05 | 0.06 0.07 | -1.29 -1.32", "O4 | 0.89 -0.89 1.54 | 0.01 -0.01 0.05 | 0.06 0.07 | -1.29 -1.32", "O5 | -0.89 0.89 1.54 | -0.01 0.01 0.05 | 0.06 0.07 | -1.29 -1.32", "O6 | 0.89 -0.89 -1.54 | 0.01 -0.01 -0.05 | 0.06 0.07 | -1.29 -1.32", "Ge1 | -2.23 -2.23 -1.45 | 0.00 0.00 0.01 | 0.01 0.01 | 2.63 2.63", "Ge2 | -2.23 -2.23 1.45 | 0.00 0.00 -0.01 | 0.01 0.01 | 2.63 2.63", "Ge3 | 2.23 2.23 -1.45 | 0.00 0.00 0.01 | 0.01 0.01 | 2.63 2.63", "Ge4 | 2.23 2.23 1.45 | 0.00 0.00 -0.01 | 0.01 0.01 | 2.63 2.63"]}, "curves_in_HSE06": {"columns": "x | Q in u½Å | the cell's energy in eV above its own minimum, of Mo_Ge(0) | of Mo_Ge(-1). Brackets mark a point that the curve leaves out, as one charge's electrons are changing their state there or before it, and a dash one that wasn't obtained.", "points": ["-2.13 | -1.82 | 2.603 | –", "-1.57 | -1.35 | 1.403 | –", "-1.04 | -0.89 | 0.603 | –", "-0.50 | -0.43 | 0.142 | (0.974)", "0.00 | 0.00 | 0.000 | 0.546", "0.25 | 0.21 | 0.034 | 0.307", "0.50 | 0.43 | 0.137 | 0.136", "0.75 | 0.64 | 0.308 | 0.034", "1.00 | 0.86 | 0.546 | 0.000", "1.51 | 1.29 | 1.230 | 0.140", "2.05 | 1.75 | 2.261 | 0.600", "2.60 | 2.23 | 3.627 | 1.400", "3.19 | 2.73 | 5.396 | 2.600"]}, "host_crystal": {"primitive_cell_Å": ["0.0000 0.0000 2.8701", "4.4116 0.0000 0.0000", "0.0000 4.4116 0.0000"], "supercell_matrix": [[3, 0, 2], [-3, 2, 0], [-3, 0, 2]], "nearest_image_Å": 12.3, "means_over_directions_in_r²SCAN": {"optical_permittivity": 4.02, "static_permittivity": 13.1, "mean_longitudinal_optical_phonon_meV": 91}, "masses_of_one_band_and_valley_in_HSE06": {"electron": {"density_of_states": 0.27, "harmonic_mean": 0.27}, "hole": {"density_of_states": 1.3, "harmonic_mean": 1.3}}}, "notes_on_the_results": {"notes_with_values_in_HSE06_unless_they_name_another_method": ["In r²SCAN the level lies outside the gap, so one of the two charges would give up its carrier to a band."]}, "run_times": ["HSE06 relaxation and search for lower electronic states in our DFT code, 3 runs (144 atoms): 24 to 37 s each on one H100.", "HSE06 in our DFT code: both charges' relaxations, the points of both curves, and the searches for lower electronic states (144 atoms): 197 s on one H100.", "HSE06 relaxation of the perfect supercell, and band edges in the primitive cell, in our DFT code (144 atoms): 15 s on one H100.", "HSE06 electron–phonon couplings with the band edges in our DFT code (144 atoms): 147 s on one H100.", "DD-r²SCAN in our DFT code: both charges' relaxations, the points of both curves, and the searches for lower electronic states (144 atoms): 247 s on one H100.", "DD-r²SCAN relaxation of the perfect supercell, and band edges in the primitive cell, in our DFT code (144 atoms): 16 s on one H100.", "HISS in our DFT code: both charges' relaxations, the points of both curves, and the searches for lower electronic states (144 atoms): 261 s on one H100.", "HISS relaxation of the perfect supercell, and band edges in the primitive cell, in our DFT code (144 atoms): 26 s on one H100.", "r²SCAN in our DFT code: both charges' relaxations, the points of both curves, and the searches for lower electronic states (144 atoms): 997 s on 32 vCPUs (AMD EPYC 9755).", "r²SCAN relaxation of the perfect supercell, and band edges in the primitive cell, in our DFT code (144 atoms): 33 s on 32 vCPUs (Intel Xeon)."]}